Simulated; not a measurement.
{"formula": "La3Mo4O16F", "space_group": "P-1", "property": "electronic permittivity and Born charges", "method": {"name": "HSE06 perturbation theory, with the ions held, on the structure from r²SCAN", "program": "dft", "known_error": "In our tests of HSE06 on 19 crystals without moments, the electronic permittivity was typically 2% from the measured one, and at worst 35% too low."}, "notes": ["The indices and the reflectance, at normal incidence, hold well below the gap and above the vibrations, and the polarisability is by Clausius and Mossotti's relation. A single permittivity is a mean over directions, and the single index and the reflectance follow from the mean electronic permittivity. The principal indices are listed lowest first, and the birefringence is their spread.", "Tensors have x along a and y in the plane of a and b, and a Born tensor is that of the atom at its site's listed position, with a row for each direction of the field. An element's sites are numbered in the structure's order.", "The structure's stability wasn't tested in HSE06.", "The remaining notes are on the crystal's structure and ground state.", "In a wide-gap oxide of Ti, V, Nb, Ta, Mo or W, the gap in r²SCAN is typically 0 to 15% below the measured edge of absorption, by our tests."], "structure": {"cell": {"a": 7.255, "b": 7.461, "c": 14.74, "alpha": 102.36, "beta": 101.33, "gamma": 100.24}, "sites": [["La", "2i", 0.1085, 0.1643, 0.2389], ["La", "2i", 0.2162, 0.7206, 0.3774], ["La", "2i", 0.2797, 0.6555, 0.1052], ["Mo", "2i", 0.1603, 0.4255, 0.8309], ["Mo", "2i", 0.2286, 0.2598, 0.4883], ["Mo", "2i", 0.3089, 0.0918, 0.015], ["Mo", "2i", 0.4003, 0.9246, 0.6715], ["O", "2i", 0.0291, 0.7859, 0.2139], ["O", "2i", 0.0697, 0.2275, 0.5616], ["O", "2i", 0.0915, 0.5448, 0.9321], ["O", "2i", 0.1249, 0.543, 0.7412], ["O", "2i", 0.1429, 0.9613, 0.9081], ["O", "2i", 0.164, 0.4168, 0.4186], ["O", "2i", 0.191, 0.9176, 0.7151], ["O", "2i", 0.2086, 0.0572, 0.3921], ["O", "2i", 0.24, 0.3051, 0.0436], ["O", "2i", 0.2631, 0.9957, 0.1141], ["O", "2i", 0.3346, 0.8928, 0.5466], ["O", "2i", 0.3951, 0.388, 0.8611], ["O", "2i", 0.4349, 0.8498, 0.2765], ["O", "2i", 0.4505, 0.8272, 0.0001], ["O", "2i", 0.4635, 0.3375, 0.5595], ["O", "2i", 0.4752, 0.2444, 0.3], ["F", "2i", 0.2317, 0.4854, 0.2309]], "relaxed_in": "r²SCAN", "starting_structure": "a calculated one from the Materials Project"}, "values": {"electronic_permittivity": 3.48, "refractive_index": 1.86, "principal_refractive_indices": [1.817, 1.876, 1.899], "birefringence": 0.083, "reflectance_below_the_gap": 0.091, "electronic_polarisability_Å3_per_formula_unit": 40.1, "electronic_permittivity_tensor": [[3.61, 0.01, 0.01], [0.01, 3.31, -0.04], [0.01, -0.04, 3.51]], "born_charges_e": [{"site": "La1", "mean": 4.86, "tensor": [[5.44, 0.64, 0.14], [-0.01, 3.85, -0.01], [0.19, 0.1, 5.29]]}, {"site": "La2", "mean": 4.93, "tensor": [[4.97, -0.52, 0.07], [0.18, 4.71, -0.09], [0.16, 0.24, 5.12]]}, {"site": "La3", "mean": 4.86, "tensor": [[4.93, 0.16, -0.22], [0.09, 5.03, 0.31], [0.18, -0.24, 4.61]]}, {"site": "Mo1", "mean": 4.2, "tensor": [[4.4, -0.1, 0.51], [-0.07, 3.79, -0.24], [0.22, -0.02, 4.41]]}, {"site": "Mo2", "mean": 4.21, "tensor": [[4.4, 0.25, -0.15], [-0.25, 3.94, -0.07], [0, -0.34, 4.3]]}, {"site": "Mo3", "mean": 4.64, "tensor": [[4.99, -0.43, -0.25], [-0.13, 4.71, -0.36], [-0.44, 0.03, 4.22]]}, {"site": "Mo4", "mean": 4.17, "tensor": [[4.66, -0.15, -0.01], [0.15, 3.67, 0.01], [-0.15, -0.3, 4.2]]}, {"site": "O1", "mean": -1.98, "tensor": [[-1.89, -0.75, -0.37], [-0.95, -2.4, -0.57], [-0.53, -0.56, -1.66]]}, {"site": "O2", "mean": -1.82, "tensor": [[-3.03, -0.42, 1.48], [-0.47, -0.83, 0.37], [1.27, 0.34, -1.59]]}, {"site": "O3", "mean": -1.94, "tensor": [[-1.81, -0.08, 0.47], [0.17, -1.03, -0.57], [0.89, -0.56, -2.98]]}, {"site": "O4", "mean": -1.57, "tensor": [[-0.8, 0.16, -0.33], [0.32, -1.82, 0.98], [-0.48, 0.93, -2.07]]}, {"site": "O5", "mean": -1.87, "tensor": [[-1.54, -0.32, -1.33], [-0.33, -0.92, -0.64], [-1.32, -0.81, -3.15]]}, {"site": "O6", "mean": -1.95, "tensor": [[-0.87, 0.36, -0.3], [0.51, -3.21, 1.15], [-0.33, 0.85, -1.79]]}, {"site": "O7", "mean": -1.96, "tensor": [[-3.87, -0.67, 1.02], [-0.58, -0.85, 0.15], [1.17, 0.3, -1.16]]}, {"site": "O8", "mean": -2.04, "tensor": [[-1.15, 0.49, 0.33], [0.54, -2.42, -1.06], [0.34, -0.54, -2.55]]}, {"site": "O9", "mean": -1.88, "tensor": [[-1.36, 1.08, 0.37], [1.07, -3.25, -0.67], [0.42, -0.71, -1.03]]}, {"site": "O10", "mean": -2.19, "tensor": [[-1.59, 0.05, 0.97], [-0.28, -2.39, 1.29], [0.81, 1.04, -2.59]]}, {"site": "O11", "mean": -1.82, "tensor": [[-0.83, 0.07, -0.25], [0.03, -0.87, 0.06], [-0.14, 0.22, -3.77]]}, {"site": "O12", "mean": -1.91, "tensor": [[-3.82, 0.76, -0.83], [0.71, -0.98, 0.16], [-0.86, 0.16, -0.93]]}, {"site": "O13", "mean": -2.03, "tensor": [[-1.57, -0.94, -0.15], [-1.09, -2.45, -0.84], [-0.27, -0.65, -2.07]]}, {"site": "O14", "mean": -1.96, "tensor": [[-3.24, -0.37, 0.48], [-0.47, -1.8, 0.3], [0.51, 0.21, -0.84]]}, {"site": "O15", "mean": -1.7, "tensor": [[-2.91, -0.04, -1.35], [-0.14, -0.83, -0.12], [-1.24, -0.05, -1.36]]}, {"site": "O16", "mean": -1.65, "tensor": [[-2.38, 0.97, -0.57], [0.97, -1.57, 0.37], [-0.55, 0.37, -1.01]]}, {"site": "F", "mean": -1.6, "tensor": [[-1.13, -0.19, 0.28], [0.02, -2.07, 0.08], [0.15, 0.01, -1.6]]}]}, "ground_state": {"method": "r²SCAN", "program": "dft", "energy_above_hull_meV_per_atom": 8, "magnetic_order": "none"}, "run_times": {"this_property": ["HSE06 single point (48 atoms, 4 k-points): 34 s on 16 vCPUs (AMD EPYC).", "HSE06 DFPT permittivity and Born charges with their ground state (48 atoms, 4 k-points, further k-points of its own for the field's response): 2.4 min on 32 vCPUs (Intel Xeon).", "Together these used 86 vCPU-minutes."]}}